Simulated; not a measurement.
{"formula": "CsBe2P3O10", "space_group": "C2/c", "property": "band gap", "method": {"name": "HSE06, without phonons or spin–orbit coupling, but for the values that name the coupling", "program": "dft"}, "notes": ["HSE06's band edges were sought on its k-mesh, at points where the ground state's bands lie at or near their edges, and where its own levels pointed to a narrower gap. So a place that symmetry doesn't fix is usually taken from those bands, and is only rough.", "Coordinates of k are in the reciprocal axes of the conventional cell."], "values": {"band_gap_eV": 7.65, "gap_type": "indirect", "valence_top_at": "near k = (0.28, 0, −0.56)", "conduction_bottom_at": "Γ", "least_direct_gap_eV": 7.7, "least_direct_gap_at": "Γ", "band_gap_with_spin_orbit_eV": 7.66}, "structure": {"cell": {"a": 12.244, "b": 8.878, "c": 9.027, "beta": 115.51}, "sites": [["Cs", "4e", 0, 0.2073, 0.25], ["Be", "8f", 0.2517, 0.0491, 0.0688], ["P", "4e", 0, 0.6376, 0.25], ["P", "8f", 0.1907, 0.1787, 0.755], ["O", "8f", 0.0554, 0.2539, 0.6597], ["O", "8f", 0.1003, 0.4519, 0.8772], ["O", "8f", 0.1803, 0.0652, 0.8731], ["O", "8f", 0.2119, 0.1093, 0.6176], ["O", "8f", 0.2251, 0.1911, 0.1626]], "relaxed_in": "r²SCAN", "starting_structure": "a guess, made by putting other elements into another crystal's structure, and relaxing or resizing it with learned potentials"}, "ground_state": {"method": "r²SCAN", "program": "dft", "energy_above_hull_meV_per_atom": 0, "band_gap_eV": 6.49, "magnetic_order": "none"}, "notes_on_the_results": {"notes": ["The gap with spin–orbit coupling is HSE06's, plus the 0.01 eV that the coupling adds to the gap in r²SCAN on this structure."], "on_the_method": {"known_error": "In our tests on 19 crystals other than halides to which it gave over 6 eV, HSE06 missed the measured gap, mostly an edge of absorption, by 0.65 eV on average, and was usually too narrow."}}, "run_times": {"this_property": ["HSE06 single point with band energies (32 atoms, 16 k-points, bands at 4 k-points): 38 s on 16 vCPUs (Intel Xeon).", "r²SCAN+SOC single point with band energies (32 atoms, 24 k-points, with a search for the band edges over many further k-points): 32 s on 16 vCPUs (Intel Xeon).", "Together these used 19 vCPU-minutes.", "Of these, the runs added for a study of the band edges with spin–orbit coupling (methods run: r²SCAN+SOC) used 8.5 vCPU-minutes.", "A calculation may also rest on runs that weren't added for it."]}}